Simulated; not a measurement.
{"formula": "TiRhIn", "space_group": "P4/mmm", "property": "magnetic ground state among collinear orders", "method": {"name": "r²SCAN", "program": "dft", "known_error": "On metals with no moment on V to Ni or in an f shell in our tests, it told rightly whether a magnet has a net moment or is an antiferromagnet in 4 of 7, gave moments to 7 of 18 that have no magnetic order, and made weak magnets' moments several times too large. Its competing phases and elements may have used any of our builds. Put on one zero, their energies agreed within 0.13 meV per atom in nine of ten, but about one magnetic run in fifty ended in another state."}, "notes": ["The moments are spins alone, and a site's is that within a sphere whose radius is about 0.4 of its atom's shortest bond."], "caution": "Some of these results are doubtful; see the notes after them.", "structure": {"cell": {"a": 2.997, "c": 11.317}, "sites": [["Ti", "2g", 0, 0, 0.3035], ["Rh", "2h", 0.5, 0.5, 0.1688], ["In", "1a", 0, 0, 0], ["In", "1d", 0.5, 0.5, 0.5]], "relaxed_in": "r²SCAN", "starting_structure": "a calculated one from the Alexandria database"}, "values": {"magnetic_order": "antiferromagnetic", "kind_of_order_is_decided_in_this_method": true, "net_moment_μB_per_formula_unit": 0.0, "site_moments_μB": {"Ti": [0.29, -0.29]}, "list_of_orders": [{"order": "the ground state's order (spins opposed in all of the Ti–Ti pairs at 4.38 Å and all at 6.88 Å)", "energy_meV_per_magnetic_atom": -6.2}, {"order": "spins opposed in all of the Ti–Ti pairs at 4.38 Å and none at 6.88 Å", "energy_meV_per_magnetic_atom": -5.4}, {"order": "no moments", "energy_meV_per_magnetic_atom": 0}]}, "ground_state": {"method": "r²SCAN", "program": "dft", "energy_above_hull_meV_per_atom": 77}, "notes_on_the_results": {"notes": ["By their coarse meshes of k-points, the list's energies can be several meV off.", "Spins are parallel out to 4.24 Å, and opposed in all of the Ti–Ti pairs at 4.45 Å and in all at 5.36 Å. The spins form alternating (001) layers, 4.5 to 6.9 Å apart. Only some starts reach its moments, and DFT often gives such a metal moments that the real one lacks, so this one's may not be real.", "This is the lowest state found from 14 collinear starts. The list's distances and energies, per Ti, are from rougher runs with fewer k-points, on the structure relaxed from parallel spins. With the two compared states relaxed and with the full k-points, this state lies 8.1 meV per Ti below the state without moments."]}}